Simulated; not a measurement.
{"film": "Ir", "face": "Ir(211)", "precursor": "Ir(EtCp)(cod)", "co_reactants": ["O2"], "abbreviations": {"EtCpH": "1-ethylcyclopentadiene, C7H10", "EtCp": "ethylcyclopentadienyl, C7H9", "cod": "1,5-cyclooctadiene, C8H12"}, "about": "A calculated cycle of thermal atomic layer deposition (ALD), in growth on one face of the film itself, so it says nothing of nucleation on another material. Its values are calculated, and use a measurement only where they say so. The precursor and the process may never have been tried, and volatility wasn't calculated. * marks an adsorbed species, (g) a gas and (s) a solid. Formulas show which atoms are joined, and no multiple bonds.", "caveat": "In rev-vdW-DF2's tests of this slab with Cl, CO and an adatom, a finer k-mesh than the energies' moved an energy of adsorption by up to 0.008 eV (0.4%), a wider cell (where the site was the same) by 0.009 eV (0.5%), and more held layers by 0.02 eV (1.2%), where the percentages are of those energies' mean size.", "series": ["Thermal ALD on Ir(211) with O2, in which the metal's precursor changes", "Thermal ALD on Ir(211) from Ir(EtCp)(cod), in which the co-reactant changes", "Thermal ALD from Ir(EtCp)(cod) and O2, in which the film or its face changes"], "conditions": "Ir(EtCp)(cod) at 10 Pa for 2 s, then O2 at 100 Pa for 10 s, each followed by 5 s in vacuum.", "method": {"slab": "The slab was cut from the crystal at rev-vdW-DF2's lattice (a = 3.859 Å), and is 8.5 Å thick, with its lowest 50% of atoms held. It has (111) terraces three atoms wide, between (100) steps.", "dft": "Plane-wave PAW DFT in our DFT code. Each adsorbed fragment and each step was calculated alone on a slab about 11 to 14 Å wide. Learned potentials proposed poses and paths, and rev-vdW-DF2 gave the structures and the adsorbates' harmonic vibrations. r²SCAN+rVV10, optB88-vdW and RPBE are single points on those. optB88-vdW is close kin to rev-vdW-DF2, so their agreement shows little. RPBE has no dispersion, and can leave a molecule unbound on those structures, which acts as a false barrier to its landing, so its kinetics means little for bulky precursors.", "network": "The steps were listed by rule: the loss of each ligand, the scissions of small fragments, chosen transfers of H and of ligands, and the ways to volatile products. A step outside that list may be faster. A metal complex or silane that any of our cycles doses is taken only in the pose in which it lands, even where a step makes it on the face. Some have a form that is lower by 0.2 to about 2 eV, so such a step can be far too slow. A larger ligand breaks down only by the one or two routes that a rough search with the learned potential PET-MAD found easiest, and takes H in one order. That choice matters: for one Ru precursor, adding other cycles' carbon fragments cut the growth 7 to 600 times, and the precursor's own deposition thousands of times.", "rates": "Harmonic transition-state theory, on the adsorbates' own modes less a saddle's lowest, with those under 50 cm⁻¹ raised to that, and ideal gases with their full entropy. There's no tunnelling, and equivalent paths count once. Diffusion and a molecule's landing in its adsorbed state are assumed to have no barrier. An atom joins or leaves a solid, with no barrier, as a bare adatom. On a flat face a lone one usually lies well above the solid, so the last ligand may leave more easily at a real step or island. A metal atom can also do so with one of the face's O, as at a kink, and in a further run with one halogen. Either can give etching, which may or may not be real. Where DFT's layers of a compound film's own elements, or of Al or Zn, gather into islands, atoms also pass straight between those and the solids, which can speed etching as well as growth, though a step's values are a lone adatom's. Other atoms first have to leave theirs.", "simulation": "Our own mean-field rate equations, with 15 sites a nm² and nothing fitted to measurements, ran from the clean face for up to 100 cycles. Residues can go on building up for thousands, so even a growth that isn't marked as still changing may later fall, or stop. By-products never return, one with a metal, Si or B but no C or H leaves no faster than its vapour pressure in that functional allows (where it isn't also a reactant, and the calculated solids and 100 Pa of O2 can make it up; RPBE's is often many powers of ten above the others', and can give false etching), and the face keeps its structure. In a cycle, residues stay on top and block the face, and a solid that their chemical potentials favour is only noted. The precursor was also run by itself, on the steps that all its cycles on this face share, and once more with its metal's carbides, nitrides, oxides and phosphides free to grow and one atomic layer of the film within reach. Any carbon of its own can also become graphite, with no barrier, in a third such run, and in no other. In those three its own O, and its N except on a nitride, are crowded as its other fragments are. No other solid has a surface of its own, so the model can miss the growth of an oxide that ends a real window. The cycles ended sooner only where they repeated exactly, or were very slow to integrate. Any others are marked as still changing if their deposit varied by over 5% plus 0.005 atoms a nm² in the last 30, unless they swing. A swing's mean can depend on the time steps. Bare foreign adatoms that are under 1e-20 a site name no solid, unless the face also holds islands of them, or bare carbon chains.", "crowding": "A fragment's binding weakens as in DFT's layers of it, or of one with the same two or more atoms other than H, and steeply beyond the densest, which a small cell can make too sharp for a large ligand. Any other, and NH3, is raised by the layer's spreading pressure times its van der Waals footprint, and if it's volatile by at most its binding. Any attraction in DFT's layers is left out, unless single atoms gather into islands. A gas with a calculated vapour pressure counts as volatile above 1e-4 Pa, a sharp switch that can itself start or stop the growth. Only this cycle's own layers lend their curves, so another cycle on this face may crowd the same fragment differently. A molecule that may lie on top of the layer takes almost no room, so one that evaporates slowly can pile up past a layer. A metal complex's saddle is raised as its reactants are, and any other by the mean of its two sides. There are no hydrogen bonds between unlike species, so NH3 and H2O are hindered too much. In 5678 of our rev-vdW-DF2 calculations of a fragment or a saddle in a layer of another, made after this rule was chosen, the mean rise was 0.52 eV, and 0.80 eV by this rule, whose mean error was 0.50 eV (77% of the rises' mean size). 40% of those layers were of O, CO, Cl or F, and 75% on pure metals. A full layer can jam, since a step's products need their whole size in it, which can give a false lack of growth. Growth can be very sensitive to those sizes: making one residue 7% smaller cut one cycle's a hundredfold, and giving fragments that differ only in H their own sizes, in place of one, moved some onsets by over 200 K, in several functionals alike. The model also assumes that H crowds only H, that bare metal atoms crowd only each other, that a co-reactant's own O, N, halogen, Si, B, Al or Zn species crowd only each other (but for O beside a halide or oxide precursor), and that all the rest crowd each other. In DFT's layers those groups do crowd each other. The assumption stands in for a real layer's defects and for reactions on top of it, so the groups' amounts can add up to more than a real face holds. One further run has a single group. Where a layer was calculated in two cells, and its lone fragment binds more strongly in the wider one than in the narrower, that gain is left out, as is any smaller repulsion."}, "checks_against_measurements": ["This model missed our pass mark against published processes (70% of each outcome right, and temperatures within 50 K, better than guessing their median and 75% in order). So did an earlier version, whose cases guided its changes. It ran at its own doses, on flat faces, and is fitted to no case, but wasn't built blind to any. Growth counted, self-limited or not, at any temperature that the paper tried, unless one foreign solid stayed favoured. The figures are rev-vdW-DF2's. Its new cases are too few for a pass. Of 6 processes that grew the metal, it grew it in 3, but all of those are just old cases with one more dose. In 6 that grew an oxide or a nitride, it grew no metal, but nothing else either. For 7 precursors, its temperatures of decomposition were a mean 219 K from the published ones (42% of the absolute temperature; +162 K with its sign), or 120 K (23%; +40 K) if their carbon can become graphite, against 85 K for guessing their median. Many of the published ones are only upper bounds, and one is disputed. On the old cases, which are no test of the changes, it grew the metal in 19 of the 24 that did (RPBE in 4, and rev-vdW-DF2 in 2 if every adsorbate crowds every other), and wrongly in 3 of the 11 that didn't. It was off by 78 K (16%; +58 K) in 18 lowest reported temperatures of growth, against 47 K for guessing, and by 267 K (50%; +255 K) in 8 of decomposition, or 126 K (24%; +37 K) with graphite, against 86 K. Temperatures outside 50 to 650 °C count as those ends, and without graphite 9 of the 15 precursors didn't decompose below 650 °C. Most of the processes that grew the metal burn the ligands of Ru, Rh or Ir, and none confirms the model's growth from a chloride, or of a silicide or an aluminide.", "Against the tabulated enthalpies of 26 whole reactions of 12 precursors (halides, carbonyls and RuO₄), for each molecule of precursor, the mean absolute error was 1.57 eV (47% of the mean size) in rev-vdW-DF2, 1.59 (47%) in r²SCAN+rVV10, 1.94 (57%) in optB88-vdW and 1.76 (52%) in RPBE. Every one was too far uphill in every method, so the methods' spread doesn't show this error. VASP repeated three of them in all but RPBE, and was a further 0.05 to 0.36 eV uphill (2% to 13% of the error). In rev-vdW-DF2, 93 differences between them of over 0.3 eV (5.1 on average) were 15% off, and 95% had the right sign. So rev-vdW-DF2 missed our pass mark (0.5 eV and 15%). For 3 that burn two precursors' ligands, the mean absolute error was 5.53 eV (8.9% of the mean size) in rev-vdW-DF2, 4.46 (7.1%) in r²SCAN+rVV10, 5.67 (9.1%) in optB88-vdW and 4.88 (7.8%) in RPBE. So rev-vdW-DF2 missed our pass mark (the same).", "Against 15 barriers of small molecules on Ru, Rh, Ir and NiAl, derived from measurements (three are those of functionals that match molecular beams, one of them RPBE), the mean absolute error was 0.41 eV (46% of the mean size) in rev-vdW-DF2, 0.50 (55%) in r²SCAN+rVV10, 0.35 (39%) in optB88-vdW and 0.16 (18%) in RPBE. On average rev-vdW-DF2 put the 7 from the gas 0.56 eV (77%) too low, the 5 splittings on the surface 0.29 eV (31%) too low and the 3 recombinations 0.28 eV (22%) too high. In rev-vdW-DF2, 29 differences between them of over 0.2 eV (0.87 on average) were 58% off, and 86% had the right sign. So rev-vdW-DF2 missed our pass mark (0.2 eV and 25%, with differences under 50% off and 85% right in sign). RPBE met it. Trends between faces are barely tested. No measured case had a halogen, a precursor or a large ligand, or was on Mo or a silicide.", "Against 9 binding energies of H, O and small molecules on Ru, Rh and Ir, derived from measurements, the mean absolute error was 0.33 eV (29% of the mean size) in rev-vdW-DF2, 0.49 (43%) in r²SCAN+rVV10, 0.33 (29%) in optB88-vdW and 0.29 (25%) in RPBE. In rev-vdW-DF2, all of them were too strong. RPBE's error is mostly that of NH₃ and two alkanes, which it binds too weakly or not at all. In rev-vdW-DF2, 7 differences between them of over 0.2 eV (0.61 on average) were 25% off, and 100% had the right sign. So rev-vdW-DF2 missed our pass mark (0.2 eV and 25%, with differences under 50% off and 85% right in sign). Trends between faces are barely tested. No measured case had a halogen, a precursor or a large ligand, or was on Mo or a compound."], "this_network": {"fragments": 137, "steps": {"with a saddle": 235, "with no saddle on their lowest proposed path": 2, "with an estimated top": 3}, "layers": 12}, "how_steps_are_given": "Each functional's list is the reaction energy and the barrier (electronic, in eV), and log10 of the rate constant per second at 200, 300 and 400 °C. All are for the bare face, and count from reactants that lie apart, so crowding changes them. A rate is the constant times each reactant's coverage, and a landing's is for one site at its dose's pressure. The bonds and the prefactor are rev-vdW-DF2's, and the prefactor goes with the electronic barrier at 300 °C. The lists of fastest steps rank only scissions, chosen transfers and desorption, and not additions or most other reverse steps, which may be faster.", "cycle": {"simulation": "rev-vdW-DF2's at 350 °C", "outcome": "self-limited growth", "its last cycle's balance for each Ir atom, to two figures, without traces but with side reactions, which an endless supply of gas can make huge": "2.1 Ir(EtCp)(cod)(g) + 43 O2(g) → Ir(s) + 1.1 IrO3(g) + 31 CO2(g) + 0.72 CO(g) + 3.5 H2(g) + 19 H2O(g)", "doubt": "For its gases to leave at 350 °C, the model's crowding has to weaken their binding: IrO3's by at least 2.1 eV. On a real face they may stay, or react in another way.", "route": "One closed route along that cycle's net flows, for one unit of Ir. Others run beside it, so its net reaction needn't be the balance.", "net": {"reaction": "Ir(EtCp)(cod)(g) + 81/4 O2(g) → Ir(s) + 15 CO2(g) + 21/2 H2O(g)", "electronic energy, and free energy at 200, 300 and 400 °C with each gas at 1 bar, in eV": {"rev-vdW-DF2": [-83.87, -86.2, -86.78, -87.37], "r²SCAN+rVV10": [-83.01, -85.35, -85.93, -86.52], "optB88-vdW": [-83.89, -86.22, -86.8, -87.39], "RPBE": [-83.01, -85.35, -85.93, -86.52]}, "agreement": "The functionals agree on the sign at 300 °C, where they differ by up to 0.87 eV, or 1% of its mean size.", "by_other_methods": {"about": "Enthalpy at 298 K, partly from measurement. The gases and the solid's free atoms are in each method, in Gaussians, with rev-vdW-DF2's vibrations. The atoms condense by their elements' measured enthalpies of sublimation (CRC Handbook, 2000), and a compound forms from its elements in rev-vdW-DF2. It has no spin–orbit coupling, whose lowering of a heavy atom would put deposition further downhill. No rate or simulation uses it. Against the tabulated enthalpies of 12 reductions of gaseous halides and oxides by H₂, the mean absolute error was 0.46 eV (20% of the mean size) in ωB97M-V, 0.55 (23%) in ωB97M(2) and 0.35 (15%) in CCSD(T). So ωB97M-V missed our pass mark (0.5 eV and 15%). On the 26 reactions by which the slabs' methods were checked, the mean absolute error was 0.72 eV (21% of the mean size) in ωB97M-V, 0.85 (25%) in ωB97M(2) and 0.32 (9.4%) in CCSD(T). On the 3 that burn ligands, the mean absolute error was 1.68 eV (2.7% of the mean size) in ωB97M-V, 1.68 (2.7%) in ωB97M(2) and 0.32 (2.1%) in CCSD(T) (on the 1 that gave a value). No scored case had Rh or Ir.", "enthalpy_at_25_°C_eV": {"CCSD(T)": -88.47, "ωB97M-V": -87.02, "ωB97M(2)": -86.63}}}, "doses": [{"dose": "Ir(EtCp)(cod)", "sum": "Ir(EtCp)(cod)(g) + 15/4 IrO2* → 19/4 Ir(s) + CCHCHC(C)CC* + 2/3 CCHCHC(C)C* + 4/3 CHCHC* + 15/2 H2O(g)", "steps": [{"step": "Ir(EtCp)(cod)(g) → Ir(EtCp)(cod)*", "rev-vdW-DF2": [-4.35, 0.0, 3.6, 3.6, 3.5], "r²SCAN+rVV10": [-5.14, 0.0, 3.6, 3.6, 3.5], "optB88-vdW": [-4.16, 0.0, 3.6, 3.6, 3.5], "RPBE": [-0.61, 0.0, 3.3, 2.0, 1.2]}, {"step": "Ir(EtCp)(cod)* → Ir(cyclo[CCH2CH2CHCHCH2CH2CH])(EtCp)* + H*", "rev-vdW-DF2": [-1.52, 0.26, 11.9, 12.2, 12.4], "r²SCAN+rVV10": [-1.72, 0.27, 11.7, 12.1, 12.3], "optB88-vdW": [-1.38, 0.3, 11.4, 11.8, 12.1], "RPBE": [-1.8, 0.0, 13.0, 13.1, 13.1], "bonds_at_the_saddle": "C–H 1.40 Å", "log10_prefactor": 14.4}, {"step": "Ir(cyclo[CCH2CH2CHCHCH2CH2CH])(EtCp)* → Ir(EtCp)* + cyclo[CCH2CH2CHCHCH2CH2CH]*", "rev-vdW-DF2": [-0.47, 0.21, 10.6, 11.0, 11.3], "r²SCAN+rVV10": [0.18, 11.0, 11.3, 11.6], "optB88-vdW": [-0.53, 0.24, 10.3, 10.8, 11.1], "RPBE": [-0.86, 0.22, 10.6, 11.0, 11.3], "bonds_at_the_saddle": "Ir–C 2.42 Å", "log10_prefactor": 12.9}, {"step": "cyclo[CCH2CH2CHCHCH2CH2CH]* → cyclo[CCH2CH2CCHCH2CH2CH]* + H*", "rev-vdW-DF2": [-0.38, 0.25, 11.1, 11.4, 11.6], "r²SCAN+rVV10": [-0.35, 0.33, 10.2, 10.7, 11.0], "optB88-vdW": [-0.34, 0.3, 10.6, 11.0, 11.3], "RPBE": [-0.25, 0.38, 9.7, 10.2, 10.6], "bonds_at_the_saddle": "C–H 1.55 Å", "log10_prefactor": 13.6}, {"step": "cyclo[CCH2CH2CCHCH2CH2CH]* → cyclo[CCCH2CH2CCHCH2CH2]* + H*", "rev-vdW-DF2": [-0.88, 0.03, 13.0, 13.1, 13.1], "r²SCAN+rVV10": [-1.05, 0.0, 13.0, 13.1, 13.1], "optB88-vdW": [-0.81, 0.1, 12.6, 12.7, 12.7], "RPBE": [-0.87, 0.04, 13.0, 13.1, 13.1], "bonds_at_the_saddle": "C–H 1.32 Å", "log10_prefactor": 13.3}, {"step": "cyclo[CCCH2CH2CCHCH2CH2]* → cyclo[CCCH2CH2CHCCH2CH]* + H*", "rev-vdW-DF2": [-0.27, 0.73, 6.5, 7.6, 8.5], "r²SCAN+rVV10": [-0.33, 0.73, 6.5, 7.7, 8.5], "optB88-vdW": [-0.19, 0.83, 5.4, 6.8, 7.7], "RPBE": [-0.15, 0.87, 5.1, 6.5, 7.5], "bonds_at_the_saddle": "C–H 1.57 Å", "log10_prefactor": 14.1}, {"step": "cyclo[CCCH2CH2CHCCH2CH]* → CCH2CH2CHCCH2CHC*", "rev-vdW-DF2": [-0.14, 0.92, 3.9, 5.6, 6.7], "r²SCAN+rVV10": [-0.28, 0.89, 4.2, 5.8, 6.9], "optB88-vdW": [-0.09, 0.93, 3.8, 5.4, 6.6], "RPBE": [-0.01, 0.87, 4.4, 6.0, 7.1], "bonds_at_the_saddle": "C–C 1.93 Å", "log10_prefactor": 13.6}, {"step": "CCH2CH2CHCCH2CHC* → CCH2CH2CCCH2CHC* + H*", "rev-vdW-DF2": [-0.63, 0.95, 4.4, 5.9, 7.0], "r²SCAN+rVV10": [-0.73, 0.95, 4.4, 5.9, 7.0], "optB88-vdW": [-0.57, 1.18, 2.0, 4.0, 5.3], "RPBE": [-0.8, 1.49, -1.3, 1.2, 2.9], "bonds_at_the_saddle": "C–H 1.43 Å", "log10_prefactor": 14.3}, {"step": "CCH2CH2CCCH2CHC* → CCH2CH2C* + CCH2CHC*", "rev-vdW-DF2": [-0.3, 1.37, -1.0, 1.4, 3.2], "r²SCAN+rVV10": [-0.43, 1.38, -1.2, 1.3, 3.0], "optB88-vdW": [-0.28, 1.46, -2.0, 0.6, 2.4], "RPBE": [0.0, 1.69, -4.4, -1.4, 0.7], "bonds_at_the_saddle": "C–C 1.83 Å", "log10_prefactor": 13.4}, {"step": "CCH2CH2C* → CCH2CHC* + H*", "rev-vdW-DF2": [-0.06, 0.94, 4.4, 6.0, 7.0], "r²SCAN+rVV10": [-0.15, 0.89, 4.9, 6.4, 7.4], "optB88-vdW": [0.01, 1.06, 3.1, 4.9, 6.1], "RPBE": [-0.04, 1.08, 2.9, 4.7, 6.0], "bonds_at_the_saddle": "C–H 1.42 Å", "log10_prefactor": 14.2}, {"step": "CCH2CHC* → CCHCHC* + H*", "times": "2", "rev-vdW-DF2": [-0.28, 0.95, 4.3, 5.8, 6.9], "r²SCAN+rVV10": [-0.36, 0.94, 4.4, 5.9, 7.0], "optB88-vdW": [-0.15, 1.11, 2.6, 4.4, 5.7], "RPBE": [-0.19, 1.2, 1.7, 3.6, 5.0], "bonds_at_the_saddle": "C–H 1.52 Å", "log10_prefactor": 14.2}, {"step": "CCHCHC* → CHCHC* + C*", "times": "4/3", "rev-vdW-DF2": [-0.35, 1.17, 1.0, 3.1, 4.6], "r²SCAN+rVV10": [-0.51, 1.11, 1.6, 3.6, 5.0], "optB88-vdW": [-0.35, 1.21, 0.6, 2.8, 4.3], "RPBE": [-0.3, 1.25, 0.2, 2.4, 4.0], "bonds_at_the_saddle": "C–C 1.73 Å", "log10_prefactor": 13.4}, {"step": "CCHCHC* + C* → CCHCHCC*", "times": "2/3", "rev-vdW-DF2": [0.04, 1.32, -0.5, 1.9, 3.7], "r²SCAN+rVV10": [0.12, 1.47, -2.1, 0.6, 2.5], "optB88-vdW": [0.05, 1.19, 0.8, 3.0, 4.6], "RPBE": [0.05, 1.17, 1.1, 3.3, 4.8], "bonds_at_the_saddle": "C–C 2.39 Å", "log10_prefactor": 13.5}, {"step": "CCHCHCC* + C* → CCHCHC(C)C*", "times": "2/3", "rev-vdW-DF2": [0.13, 1.7, -4.2, -1.0, 1.3], "r²SCAN+rVV10": [0.33, 1.86, -5.8, -2.3, 0.1], "optB88-vdW": [-0.01, 1.5, -2.0, 0.8, 2.8], "RPBE": [0.02, 1.52, -2.2, 0.7, 2.7], "bonds_at_the_saddle": "C–C 2.27 Å", "log10_prefactor": 14.0}, {"step": "IrO2* → IrO* + O*", "times": "15/4", "rev-vdW-DF2": [-0.89, 0.36, 9.4, 10.1, 10.6], "r²SCAN+rVV10": [-0.86, 0.49, 8.0, 9.0, 9.6], "optB88-vdW": [-0.9, 0.35, 9.5, 10.2, 10.6], "RPBE": [-1.19, 0.12, 12.0, 12.2, 12.4], "bonds_at_the_saddle": "Ir–O 2.44 Å", "log10_prefactor": 13.3}, {"step": "IrO* → Ir(s) + O*, as at a kink, with no saddle by assumption", "times": "19/4", "reaction_energy_eV": {"rev-vdW-DF2": -0.42, "r²SCAN+rVV10": -0.43, "optB88-vdW": -0.41, "RPBE": -0.21}}, {"step": "Ir(EtCp)* + O* → IrO(EtCp)*", "rev-vdW-DF2": [0.93, 1.29, -0.8, 1.6, 3.3], "r²SCAN+rVV10": [0.98, 1.37, -1.7, 0.8, 2.6], "optB88-vdW": [0.93, 1.27, -0.6, 1.7, 3.4], "RPBE": [1.01, 1.41, -2.1, 0.5, 2.3], "bonds_at_the_saddle": "Ir–O 2.45 Å", "log10_prefactor": 12.9}, {"step": "IrO(EtCp)* → IrO* + (EtCp)*", "note": "Its lowest proposed path had no saddle. Any further barrier is the height of a pose on that path over the lowest one.", "rev-vdW-DF2": [-1.0, 12.2, 12.3, 12.3], "r²SCAN+rVV10": [-0.99, 12.2, 12.3, 12.3], "optB88-vdW": [-0.98, 0.16, 11.7, 11.8, 11.9], "RPBE": [-1.23, 0.24, 10.8, 11.1, 11.4], "log10_prefactor": 13.3}, {"step": "(EtCp)* → cyclo[C(CHCH3)CHCHCHCH]* + H*", "rev-vdW-DF2": [-0.53, 0.4, 9.7, 10.3, 10.7], "r²SCAN+rVV10": [-0.69, 0.42, 9.6, 10.1, 10.5], "optB88-vdW": [-0.46, 0.37, 10.1, 10.6, 10.9], "RPBE": [-0.24, 0.46, 9.1, 9.8, 10.2], "bonds_at_the_saddle": "C–H 1.72 Å", "log10_prefactor": 13.8}, {"step": "cyclo[C(CHCH3)CHCHCHCH]* → cyclo[C(CHCH2)CHCHCHCH]* + H*", "rev-vdW-DF2": [-0.57, 0.38, 9.4, 9.9, 10.3], "r²SCAN+rVV10": [-0.68, 0.36, 9.7, 10.2, 10.5], "optB88-vdW": [-0.46, 0.52, 8.0, 8.7, 9.3], "RPBE": [-0.53, 0.51, 8.1, 8.8, 9.3], "bonds_at_the_saddle": "C–H 1.44 Å", "log10_prefactor": 13.3}, {"step": "cyclo[C(CHCH2)CHCHCHCH]* → cyclo[C(CHCH)CHCHCHCH]* + H*", "rev-vdW-DF2": [0.08, 0.68, 7.0, 8.0, 8.8], "r²SCAN+rVV10": [-0.02, 0.65, 7.3, 8.3, 9.0], "optB88-vdW": [0.19, 0.8, 5.8, 7.0, 7.9], "RPBE": [0.3, 0.87, 5.0, 6.4, 7.4], "bonds_at_the_saddle": "C–H 1.50 Å", "log10_prefactor": 14.0}, {"step": "cyclo[C(CHCH)CHCHCHCH]* → cyclo[C(CHCH)CCHCHCH]* + H*", "rev-vdW-DF2": [-0.27, 0.8, 6.3, 7.5, 8.4], "r²SCAN+rVV10": [-0.46, 0.73, 7.0, 8.1, 8.9], "optB88-vdW": [0.95, 4.7, 6.2, 7.3], "RPBE": [0.15, 1.2, 2.0, 4.0, 5.4], "bonds_at_the_saddle": "C–H 1.47 Å", "log10_prefactor": 14.6}, {"step": "cyclo[C(CHCH)CCHCHCH]* → cyclo[C(CCH)CCHCHCH]* + H*", "rev-vdW-DF2": [-0.34, 0.65, 7.4, 8.4, 9.2], "r²SCAN+rVV10": [-0.49, 0.59, 8.1, 9.0, 9.7], "optB88-vdW": [-0.25, 0.75, 6.4, 7.7, 8.5], "RPBE": [-0.3, 0.71, 6.8, 8.0, 8.8], "bonds_at_the_saddle": "C–H 1.48 Å", "log10_prefactor": 14.2}, {"step": "cyclo[C(CCH)CCHCHCH]* → cyclo[C(CCH)CCCHCH]* + H*", "rev-vdW-DF2": [0.48, 1.27, 1.8, 4.0, 5.5], "r²SCAN+rVV10": [0.63, 1.48, -0.4, 2.2, 4.0], "optB88-vdW": [0.35, 1.17, 2.9, 4.9, 6.3], "RPBE": [-0.04, 0.86, 6.2, 7.6, 8.6], "bonds_at_the_saddle": "C–H 1.50 Å", "log10_prefactor": 15.2}, {"step": "cyclo[C(CCH)CCCHCH]* → CHCC(C)CHCHC*", "rev-vdW-DF2": [-0.39, 0.9, 3.5, 5.2, 6.4], "r²SCAN+rVV10": [-0.42, 0.91, 3.4, 5.1, 6.3], "optB88-vdW": [-0.42, 0.88, 3.8, 5.4, 6.5], "RPBE": [-0.4, 0.91, 3.4, 5.1, 6.3], "bonds_at_the_saddle": "C–C 1.90 Å", "log10_prefactor": 13.1}, {"step": "CHCC(C)CHCHC* → CCHCHC(C)CC* + H*", "rev-vdW-DF2": [0.03, 0.92, 5.0, 6.5, 7.6], "r²SCAN+rVV10": [-0.1, 0.86, 5.6, 7.0, 8.0], "optB88-vdW": [0.07, 0.97, 4.5, 6.1, 7.2], "RPBE": [0.99, 4.2, 5.9, 7.1], "bonds_at_the_saddle": "C–H 1.44 Å", "log10_prefactor": 14.6}, {"step": "H* + O* → OH*", "times": "15", "rev-vdW-DF2": [0.29, 1.23, 0.3, 2.6, 4.1], "r²SCAN+rVV10": [0.32, 1.3, -0.4, 2.0, 3.6], "optB88-vdW": [0.26, 1.27, 0.0, 2.3, 3.9], "RPBE": [0.27, 1.34, -0.8, 1.7, 3.4], "bonds_at_the_saddle": "O–H 1.39 Å", "log10_prefactor": 13.4}, {"step": "2 OH* → H2O* + O*", "times": "15/2", "rev-vdW-DF2": [0.44, 0.77, 5.8, 7.1, 7.9], "r²SCAN+rVV10": [0.52, 0.92, 4.2, 5.7, 6.8], "optB88-vdW": [0.45, 0.79, 5.6, 6.9, 7.8], "RPBE": [0.38, 0.66, 7.0, 8.0, 8.7], "bonds_at_the_saddle": "O–H 1.16 Å, H–O 1.27 Å", "log10_prefactor": 13.8}, {"step": "H2O* → H2O(g)", "times": "15/2", "rev-vdW-DF2": [0.72, 0.72, 7.8, 9.0, 9.7], "r²SCAN+rVV10": [0.9, 0.9, 5.9, 7.4, 8.4], "optB88-vdW": [0.71, 0.71, 8.0, 9.1, 9.8], "RPBE": [0.29, 0.29, 12.4, 12.8, 13.0], "log10_prefactor": 15.3}]}, {"dose": "O2", "sum": "15/4 Ir(s) + CCHCHC(C)CC* + 2/3 CCHCHC(C)C* + 4/3 CHCHC* + 81/4 O2(g) → 15/4 IrO2* + 15 CO2(g) + 3 H2O(g)", "steps": [{"step": "CCHCHC(C)CC* → CCHCHC(C)C* + C*", "rev-vdW-DF2": [-0.23, 1.8, -5.8, -2.5, -0.2], "r²SCAN+rVV10": [-0.4, 1.82, -6.0, -2.7, -0.3], "optB88-vdW": [-0.15, 1.9, -6.9, -3.4, -1.0], "RPBE": [-0.19, 1.89, -6.8, -3.3, -0.9], "bonds_at_the_saddle": "C–C 2.02 Å", "log10_prefactor": 13.3}, {"step": "CCHCHC(C)C* → CCHCHCC* + C*", "times": "5/3", "rev-vdW-DF2": [-0.13, 1.57, -2.7, 0.1, 2.2], "r²SCAN+rVV10": [-0.33, 1.54, -2.4, 0.5, 2.4], "optB88-vdW": [0.01, 1.52, -2.2, 0.6, 2.6], "RPBE": [-0.02, 1.5, -2.0, 0.8, 2.7], "bonds_at_the_saddle": "C–C 2.27 Å", "log10_prefactor": 14.0}, {"step": "O2(g) → O2*", "times": "81/4", "rev-vdW-DF2": [-2.56, 0.0, 5.2, 5.1, 5.1], "r²SCAN+rVV10": [-2.52, 0.0, 5.2, 5.1, 5.1], "optB88-vdW": [-2.58, 0.0, 5.2, 5.1, 5.1], "RPBE": [-1.97, 0.0, 5.2, 5.1, 5.1]}, {"step": "O2* → 2 O*", "times": "81/4", "rev-vdW-DF2": [-2.69, 0.01, 13.0, 13.0, 13.0], "r²SCAN+rVV10": [-2.9, 0.04, 12.7, 12.8, 12.8], "optB88-vdW": [-2.71, 0.0, 13.0, 13.1, 13.1], "RPBE": [-2.59, 0.0, 13.0, 13.1, 13.1], "bonds_at_the_saddle": "O–O 1.54 Å", "log10_prefactor": 13.1}, {"step": "CCHCHCC* + O* → CCHCHC(C)O*", "times": "5/3", "rev-vdW-DF2": [0.21, 1.74, -5.2, -2.0, 0.3], "r²SCAN+rVV10": [0.25, 1.94, -7.4, -3.8, -1.2], "optB88-vdW": [0.24, 1.64, -4.1, -1.1, 1.1], "RPBE": [0.44, 1.82, -6.1, -2.7, -0.3], "bonds_at_the_saddle": "C–O 1.96 Å", "log10_prefactor": 13.3}, {"step": "CCHCHC(C)O* → CCHCHCO* + C*", "times": "5/3", "rev-vdW-DF2": [1.57, -2.6, 0.3, 2.4], "r²SCAN+rVV10": [1.76, -4.6, -1.3, 1.0], "optB88-vdW": [-0.29, 1.38, -0.6, 2.0, 3.8], "RPBE": [-0.63, 0.95, 4.0, 5.8, 7.0], "bonds_at_the_saddle": "C–C 1.90 Å", "log10_prefactor": 14.1}, {"step": "CCHCHCO* → CHCHC* + CO*", "times": "5/3", "rev-vdW-DF2": [-1.26, 0.28, 10.9, 11.4, 11.7], "r²SCAN+rVV10": [-1.48, 0.17, 12.1, 12.3, 12.5], "optB88-vdW": [-1.18, 0.41, 9.5, 10.2, 10.7], "RPBE": [-1.23, 0.43, 9.3, 10.0, 10.6], "bonds_at_the_saddle": "C–C 1.68 Å", "log10_prefactor": 13.8}, {"step": "CHCHC* → CHC* + CH*", "times": "3", "rev-vdW-DF2": [-0.16, 1.4, -1.1, 1.4, 3.2], "r²SCAN+rVV10": [-0.22, 1.37, -0.8, 1.6, 3.4], "optB88-vdW": [-0.1, 1.43, -1.5, 1.1, 2.9], "RPBE": [-0.15, 1.45, -1.6, 1.0, 2.8], "bonds_at_the_saddle": "C–C 2.07 Å", "log10_prefactor": 13.7}, {"step": "CHC* → C2* + H*", "times": "3", "rev-vdW-DF2": [0.2, 1.07, 3.0, 4.9, 6.1], "r²SCAN+rVV10": [0.09, 1.04, 3.3, 5.1, 6.3], "optB88-vdW": [0.26, 1.13, 2.4, 4.3, 5.7], "RPBE": [0.26, 1.14, 2.4, 4.3, 5.6], "bonds_at_the_saddle": "C–H 1.53 Å", "log10_prefactor": 14.3}, {"step": "C2* + O* → CCO*", "times": "3", "rev-vdW-DF2": [0.37, 2.06, -8.7, -4.8, -2.2], "r²SCAN+rVV10": [0.51, 2.23, -10.6, -6.4, -3.5], "optB88-vdW": [0.33, 2.04, -8.5, -4.7, -2.0], "RPBE": [0.2, 2.02, -8.3, -4.5, -1.9], "bonds_at_the_saddle": "C–O 2.04 Å", "log10_prefactor": 13.2}, {"step": "CCO* → CO* + C*", "times": "3", "rev-vdW-DF2": [-1.06, 0.35, 9.6, 10.2, 10.7], "r²SCAN+rVV10": [-1.23, 0.32, 9.9, 10.5, 10.9], "optB88-vdW": [-1.14, 0.31, 10.0, 10.6, 11.0], "RPBE": [-1.28, 0.14, 11.8, 12.0, 12.2], "bonds_at_the_saddle": "C–C 1.76 Å", "log10_prefactor": 13.3}, {"step": "CH* + O* → HCO*", "times": "3", "rev-vdW-DF2": [0.4, 1.43, -2.5, 0.2, 2.0], "r²SCAN+rVV10": [0.48, 1.43, -2.5, 0.1, 2.0], "optB88-vdW": [0.35, 1.46, -2.9, -0.2, 1.8], "RPBE": [0.29, 1.66, -5.0, -1.9, 0.3], "bonds_at_the_saddle": "C–O 1.83 Å", "log10_prefactor": 12.7}, {"step": "HCO* → CO* + H*", "times": "3", "rev-vdW-DF2": [-1.12, 0.52, 8.8, 9.7, 10.4], "r²SCAN+rVV10": [-1.26, 0.57, 8.3, 9.3, 10.0], "optB88-vdW": [-1.09, 0.52, 8.8, 9.7, 10.4], "RPBE": [-1.25, 0.43, 9.7, 10.5, 11.0], "bonds_at_the_saddle": "C–H 1.15 Å", "log10_prefactor": 14.3}, {"step": "C* + O* → CO*", "times": "22/3", "rev-vdW-DF2": [-0.77, 1.3, -0.9, 1.5, 3.2], "r²SCAN+rVV10": [-0.7, 1.4, -1.9, 0.7, 2.5], "optB88-vdW": [-0.83, 1.34, -1.3, 1.1, 2.9], "RPBE": [-1.08, 1.45, -2.5, 0.2, 2.1], "bonds_at_the_saddle": "C–O 1.97 Å", "log10_prefactor": 13.0}, {"step": "CO* + O* → CO2*", "times": "15", "rev-vdW-DF2": [1.27, 1.66, -5.4, -2.3, -0.1], "r²SCAN+rVV10": [1.4, 1.81, -7.0, -3.6, -1.3], "optB88-vdW": [1.28, 1.67, -5.5, -2.4, -0.2], "RPBE": [1.3, 1.84, -7.3, -3.9, -1.5], "bonds_at_the_saddle": "C–O 1.68 Å", "log10_prefactor": 12.3}, {"step": "CO2* → CO2(g)", "times": "15", "rev-vdW-DF2": [0.62, 0.62, 9.2, 10.3, 11.0], "r²SCAN+rVV10": [0.79, 0.79, 7.4, 8.8, 9.7], "optB88-vdW": [0.61, 0.61, 9.3, 10.3, 11.1], "RPBE": [0.07, 0.07, 13.0, 13.1, 13.1], "log10_prefactor": 15.7}, {"step": "H* + O* → OH*", "times": "6", "values": "as above"}, {"step": "2 OH* → H2O* + O*", "times": "3", "values": "as above"}, {"step": "H2O* → H2O(g)", "times": "3", "values": "as above"}, {"step": "Ir(s) + O* → IrO*, as at a kink, with no saddle by assumption", "times": "15/4", "reaction_energy_eV": {"rev-vdW-DF2": 0.42, "r²SCAN+rVV10": 0.43, "optB88-vdW": 0.41, "RPBE": 0.21}}, {"step": "IrO* + O* → IrO2*", "times": "15/4", "rev-vdW-DF2": [0.89, 1.26, -0.7, 1.7, 3.3], "r²SCAN+rVV10": [0.86, 1.35, -1.7, 0.8, 2.6], "optB88-vdW": [0.9, 1.25, -0.6, 1.7, 3.3], "RPBE": [1.19, 1.31, -1.2, 1.2, 2.9], "bonds_at_the_saddle": "Ir–O 2.44 Å", "log10_prefactor": 12.7}]}]}, "competing_reactions": {"fastest_steps_of_each_reactant_and_ligand": {"Ir(EtCp)(cod)*": [{"step": "Ir(EtCp)(cod)* → Ir(cyclo[CCH2CH2CHCHCH2CH2CH])(EtCp)* + H*", "values": "as above"}, {"step": "Ir(EtCp)(cod)* → Ir(cod)* + (EtCp)*", "rev-vdW-DF2": [-1.68, 8.0, 9.0, 9.7], "r²SCAN+rVV10": [-1.7, 0.57, 7.7, 8.8, 9.5], "optB88-vdW": [-1.76, 0.53, 8.2, 9.2, 9.9], "RPBE": [-2.57, 0.15, 12.2, 12.5, 12.7], "bonds_at_the_saddle": "Ir–C 2.62 Å", "log10_prefactor": 13.8}, {"step": "Ir(EtCp)(cod)* → Ir(EtCp)* + cod*", "note": "Its top is the highest of several saddles.", "rev-vdW-DF2": [-1.56, 6.6, 8.0, 8.9], "r²SCAN+rVV10": [-1.68, 0.86, 5.5, 7.0, 8.1], "optB88-vdW": [-1.65, 0.6, 8.3, 9.3, 10.1], "RPBE": [-2.35, 0.32, 11.2, 11.8, 12.2], "bonds_at_the_saddle": "Ir–C 3.51 Å", "log10_prefactor": 14.6}, {"step": "Ir(EtCp)(cod)* → Ir(EtCp)(cod)(g)", "rev-vdW-DF2": [4.35, 4.35, -26.5, -18.3, -12.5], "r²SCAN+rVV10": [5.14, 5.14, -34.9, -25.3, -18.5], "optB88-vdW": [4.16, 4.16, -24.4, -16.6, -11.1], "RPBE": [0.61, 0.61, 13.0, 13.1, 13.1], "log10_prefactor": 20.0}], "O2*": [{"step": "O2* → 2 O*", "values": "as above"}, {"step": "O2* → O2(g)", "rev-vdW-DF2": [2.56, 2.56, -10.3, -5.6, -2.4], "r²SCAN+rVV10": [2.52, 2.52, -9.8, -5.3, -2.1], "optB88-vdW": [2.58, 2.58, -10.4, -5.7, -2.5], "RPBE": [1.97, 1.97, -4.0, -0.4, 2.0], "log10_prefactor": 16.9}], "(EtCp)*": [{"step": "(EtCp)* → cyclo[C(CHCH3)CHCHCHCH]* + H*", "values": "as above"}, {"step": "(EtCp)* + O* → cyclo[C(CHCH3)CHCHCHCH]* + OH*", "rev-vdW-DF2": [-0.24, 1.64, -3.1, -0.3, 1.7], "r²SCAN+rVV10": [-0.37, 1.75, -4.3, -1.3, 0.8], "optB88-vdW": [-0.19, 1.64, -3.1, -0.3, 1.6], "RPBE": [0.04, 1.81, -4.9, -1.8, 0.3], "bonds_at_the_saddle": "C–H 1.40 Å, H–O 1.22 Å", "log10_prefactor": 14.1}], "cod*": [{"step": "cod* → cyclo[CCH2CH2CHCHCH2CH2CH]* + H*", "rev-vdW-DF2": [-0.42, 0.41, 9.7, 10.2, 10.5], "r²SCAN+rVV10": [-0.59, 0.38, 10.0, 10.5, 10.8], "optB88-vdW": [-0.26, 0.58, 7.8, 8.7, 9.2], "RPBE": [-0.3, 0.65, 7.2, 8.1, 8.8], "bonds_at_the_saddle": "C–H 1.49 Å", "log10_prefactor": 13.8}, {"step": "cod* + O* → cyclo[CCH2CH2CHCHCH2CH2CH]* + OH*", "rev-vdW-DF2": [-0.13, 1.58, -2.3, 0.4, 2.3], "r²SCAN+rVV10": [-0.27, 1.7, -3.6, -0.7, 1.4], "optB88-vdW": [0.0, 1.62, -2.7, 0.1, 2.1], "RPBE": [-0.03, 1.55, -2.0, 0.7, 2.6], "bonds_at_the_saddle": "C–H 1.41 Å, H–O 1.17 Å", "log10_prefactor": 14.3}, {"step": "cod* → cod(g)", "rev-vdW-DF2": [3.26, 3.26, -15.5, -9.5, -5.4], "r²SCAN+rVV10": [3.78, 3.78, -21.0, -14.1, -9.3], "optB88-vdW": [3.17, 3.17, -14.5, -8.7, -4.7], "RPBE": [1.5, 1.5, 3.3, 5.9, 7.8], "log10_prefactor": 19.1}]}, "the_precursor_alone": {"about": "One dose and purge of the precursor on the clean face at 400 °C, in rev-vdW-DF2's simulation.", "gases_given_off_less_taken_up_per_nm2": {"H2(g)": 11, "Ir(EtCp)(cod)(g)": -1.4, "cyclo[C(CHCH3)CHCHCHCH](g)": 0.064}, "left_on_each_nm2": {"CCHCHC(C)C*": 2.7, "C2*": 0.46, "CCHCHC(C)CC*": 0.39, "CHCHC*": 0.18}, "one_of_its_routes": "Ir(EtCp)(cod)(g) → Ir(s) + 2 CCHCHC(C)C* + CHCHC* + 15/2 H2(g)", "steps": [{"step": "Ir(EtCp)(cod)(g) → Ir(EtCp)(cod)*", "values": "as above"}, {"step": "Ir(EtCp)(cod)* → Ir(cyclo[CCH2CH2CHCHCH2CH2CH])(EtCp)* + H*", "values": "as above"}, {"step": "Ir(cyclo[CCH2CH2CHCHCH2CH2CH])(EtCp)* → Ir(EtCp)* + cyclo[CCH2CH2CHCHCH2CH2CH]*", "values": "as above"}, {"step": "cyclo[CCH2CH2CHCHCH2CH2CH]* → cyclo[CCH2CH2CCHCH2CH2CH]* + H*", "values": "as above"}, {"step": "cyclo[CCH2CH2CCHCH2CH2CH]* → cyclo[CCCH2CH2CCHCH2CH2]* + H*", "values": "as above"}, {"step": "cyclo[CCCH2CH2CCHCH2CH2]* → cyclo[CCCH2CH2CHCCH2CH]* + H*", "values": "as above"}, {"step": "Ir(EtCp)* → Ir(cyclo[C(CHCH3)CHCHCHCH])* + H*", "rev-vdW-DF2": [-0.89, 8.2, 9.0, 9.6], "r²SCAN+rVV10": [-1.03, 0.5, 8.6, 9.3, 9.9], "optB88-vdW": [-0.77, 0.65, 7.0, 8.1, 8.8], "RPBE": [-0.71, 0.63, 7.3, 8.2, 8.9], "bonds_at_the_saddle": "C–H 1.40 Å", "log10_prefactor": 13.7}, {"step": "cyclo[CCCH2CH2CHCCH2CH]* → CCH2CH2CHCCH2CHC*", "values": "as above"}, {"step": "Ir(cyclo[C(CHCH3)CHCHCHCH])* → Ir* + cyclo[C(CHCH3)CHCHCHCH]*", "rev-vdW-DF2": [0.41, 0.97, 2.6, 4.4, 5.7], "r²SCAN+rVV10": [0.42, 1.04, 1.8, 3.8, 5.1], "optB88-vdW": [0.36, 0.93, 3.0, 4.7, 5.9], "RPBE": [0.52, 1.21, 0.1, 2.3, 3.9], "bonds_at_the_saddle": "Ir–C 2.73 Å", "log10_prefactor": 12.9}, {"step": "CCH2CH2CHCCH2CHC* → CCH2CH2CCCH2CHC* + H*", "values": "as above"}, {"step": "CCH2CH2CCCH2CHC* → CCH2CH2C* + CCH2CHC*", "values": "as above"}, {"step": "cyclo[C(CHCH3)CHCHCHCH]* → cyclo[C(CHCH2)CHCHCHCH]* + H*", "values": "as above"}, {"step": "cyclo[C(CHCH2)CHCHCHCH]* → cyclo[C(CHCH)CHCHCHCH]* + H*", "values": "as above"}, {"step": "cyclo[C(CHCH)CHCHCHCH]* → cyclo[C(CHCH)CCHCHCH]* + H*", "values": "as above"}, {"step": "cyclo[C(CHCH)CCHCHCH]* → cyclo[C(CCH)CCHCHCH]* + H*", "values": "as above"}, {"step": "cyclo[C(CCH)CCHCHCH]* → cyclo[C(CCH)CCCHCH]* + H*", "values": "as above"}, {"step": "cyclo[C(CCH)CCCHCH]* → CHCC(C)CHCHC*", "values": "as above"}, {"step": "CHCC(C)CHCHC* → CCHCHC(C)CC* + H*", "values": "as above"}, {"step": "CCHCHC(C)CC* → CCHCHC(C)C* + C*", "values": "as above"}, {"step": "CCH2CH2C* → CCH2CHC* + H*", "values": "as above"}, {"step": "CCH2CHC* → CCHCHC* + H*", "times": "2", "values": "as above"}, {"step": "CCHCHC* → CHCHC* + C*", "values": "as above"}, {"step": "CCHCHC* + C* → CCHCHCC*", "values": "as above"}, {"step": "CCHCHCC* + C* → CCHCHC(C)C*", "values": "as above"}, {"step": "2 H* → H2*, with no saddle by assumption", "times": "15/2", "note": "Many starts of H2* fell apart as they relaxed on the learned potential PET-MAD, so the simulation lets it split and rejoin with no saddle, beside any path that has one. DFT didn't test that.", "reaction_energy_eV": {"rev-vdW-DF2": 1.48, "r²SCAN+rVV10": 1.76, "optB88-vdW": 1.35, "RPBE": 1.31}}, {"step": "H2* → H2(g)", "times": "15/2", "rev-vdW-DF2": [0.06, 0.06, 11.6, 11.6, 11.5], "r²SCAN+rVV10": [0.07, 0.07, 11.5, 11.5, 11.4], "optB88-vdW": [0.07, 0.07, 11.4, 11.4, 11.4], "RPBE": [-0.02, 0.0, 12.4, 12.2, 12.1], "log10_prefactor": 12.1}, {"step": "Ir* → Ir(s)", "reaction_energy_eV": {"rev-vdW-DF2": -0.52, "r²SCAN+rVV10": -0.51, "optB88-vdW": -0.49, "RPBE": -0.47}}]}, "by_thermodynamics": {"about": "Each reactant's most favourable overall reaction by itself or with the film, whatever its rate, among the calculated solids and this network's gases, by rev-vdW-DF2's free energy at 300 °C.", "Ir(EtCp)(cod)": {"reaction": "Ir(EtCp)(cod)(g) → Ir(s) + 39/4 C(s) + 21/4 CH4(g)", "electronic energy, and free energy at 200, 300 and 400 °C with each gas at 1 bar, in eV": {"rev-vdW-DF2": [-5.79, -8.85, -9.42, -9.96], "r²SCAN+rVV10": [-5.97, -9.03, -9.59, -10.14], "optB88-vdW": [-5.98, -9.04, -9.61, -10.15], "RPBE": [-5.19, -8.25, -8.82, -9.37]}, "agreement": "The functionals agree on the sign at 300 °C, where they differ by up to 0.79 eV, or 8% of its mean size."}, "O2": {"reaction": "Ir(s) + O2(g) → IrO2(s)", "electronic energy, and free energy at 200, 300 and 400 °C with each gas at 1 bar, in eV": {"rev-vdW-DF2": [-2.81, -1.81, -1.61, -1.41], "r²SCAN+rVV10": [-2.98, -1.98, -1.78, -1.58], "optB88-vdW": [-3.06, -2.06, -1.87, -1.67], "RPBE": [-1.8, -0.8, -0.61, -0.41]}, "agreement": "The functionals agree on the sign at 300 °C, where they differ by up to 1.26 eV, or 86% of its mean size."}}, "decomposition_in_the_gas": {"method": "Single points in Gaussian bases in our DFT code, on PBE0-D3(BJ) structures, for the single steps that a search with the learned potential OrbMol-v2 found likeliest. Saddles have transition-state theory's rates, and bonds that break without one a ceiling, from rejoining at every collision. The rates are for 10 Pa of the vapour in 100 Pa of N2, and are forward ones alone, so less is lost where the products rejoin. Surfaces, chains and routes of several steps aren't counted, and can be far faster. Against 5 measured rates of silanes' and aluminium alkyls' eliminations at high pressure, the rates were off by a mean factor of 18.1 in ωB97M-V, 19.8 in PBE0-D3(BJ) and 86.0 in r²SCAN-D4. As free-energy barriers, in ωB97M-V, 8 differences between them of over 0.2 eV (0.68 on average) were 29% off, and 100% had the right sign. So ωB97M-V missed our pass mark (tenfold, with differences under 50% off and 85% right in sign). No transition metal's rate was checked, nor the slowing at low pressure. These rates aren't in the simulation.", "Ir(EtCp)(cod)": {"fastest_at_400_°C": "Ir(EtCp)(cod) → Ir(cyclo[C(CH2)CHCHCHCH])(cod) + CH3", "doubts": ["A cyclic diene can pass its hydrogens to the metal and on to another ligand, or lose them as H2, in several steps, which the total lacks."], "log10 of a ceiling on the calculated channels' forward rate per second at 200, 300 and 400 °C": {"ωB97M-V": [-18.6, -12.0, -7.3], "PBE0-D3(BJ)": [-16.9, -10.6, -6.1], "r²SCAN-D4": [-13.4, -7.7, -3.7], "ωB97M(2)": [-18.9, -12.2, -7.5]}}, "O2": {"fastest_at_400_°C": "O2 → 2 O", "log10 of a ceiling on the calculated channels' forward rate per second at 200, 300 and 400 °C": {"ωB97M-V": [-48.3, -38.7, -32.0], "PBE0-D3(BJ)": [-49.1, -39.4, -32.5], "r²SCAN-D4": [-51.4, -41.2, -34.1], "ωB97M(2)": [-47.9, -38.4, -31.7], "CCSD(T)": [-45.8, -36.6, -30.2]}}}}, "simulated_growth": {"about": "Simulated every 25 °C. Growth is the metal's atoms a nm² in the last cycle, and counts from 0.15. It's unlimited, as in chemical vapour deposition, if it's over 30 or if a dose of the precursor by itself still deposits over a quarter as much after 200 to 1,900 s of it, on the shared steps, which lack any traps or routes that this cycle's add. That deposit may then still be changing, by tenfold or more. What one reactant deposits otherwise is named at about that share, and etching is a net loss of the metal. Such rates assume an endless supply of gas. Self-limited growth needn't be saturated, since the cycle may clear the residues that stop a reactant by itself. A window is where growth is self-limited, the metal's share of the deposit is within 9 at.% of the film's, the precursor doesn't go on depositing with its residues, and no foreign solid is named. One is named only if it's favoured at the end of every dose (in unlimited growth, of the precursor's), among the elements and the incomplete set of compounds, nearly all binary, that were calculated. The face also has to hold over one atom a nm² of each of its foreign elements, even if only in whole ligands, so a solid may be favoured within a window too. Of several, the one that gains most for each of its atoms is named, though another may be more stable. Where the cycles swing, and no solid passes that test in all of them, one that passes it in over half of them is named. All four functionals put every checked deposition from a halide, a carbonyl or RuO4 too far uphill, by about half of its enthalpy's mean size, so a lack of growth, or etching, may be false even where they agree.", "doubt": "In the model all sites are alike, and each fragment and top has the best place that was found, so on this face every site can act as the step's edge, and the terraces have no paths of their own. As the precursor lands, a ligand already lets go of much of its hold on the metal, so its binding includes that, and its first barriers aren't those of the whole molecule. Whether a search finds such a form is partly chance, and can make similar precursors' binding differ by over 2 eV. The precursor's carbon has no sink in the model's main runs, so any that stays shuts the face, and limits the growth by assumption. A lack of deposition by the precursor alone, or a window's upper end, is therefore no sign that it's stable. In the other limit, if its carbon can also become graphite with no barrier, which may be too easy, the precursor alone first goes on depositing at 375 °C in rev-vdW-DF2. Only bare C atoms and chains become graphite, so any other fragments can jam the face, and delay that by over 100 K. IrO2 or IrO3 leaves as fast as its vapour pressure in the model allows at 325 to 650 °C in rev-vdW-DF2; 500 to 650 °C in r²SCAN+rVV10; 325 to 650 °C in optB88-vdW. That rate is an upper bound, and the pressure can be several powers of ten off, so any etching, onset or end of growth there is unsure. At 350 to 375 °C in r²SCAN+rVV10 the cycles don't settle, but swing, and their mean is given. Such swings need the model's uniform layer, and may not be real. Up to 400 °C the film is etched as IrO3 in only some functionals (375 to 400 °C in rev-vdW-DF2; 375 to 400 °C in optB88-vdW; 100 to 400 °C in RPBE), so that may be their error. At 100 °C that gas's vapour pressure is about 1e-16 Pa in rev-vdW-DF2, 1e-25 Pa in r²SCAN+rVV10, 1e-17 Pa in optB88-vdW and 1e3 Pa in RPBE. In rev-vdW-DF2 at 125 to 475 °C the cycles leave over 1.5 units of adsorbed oxide on each nm². It's crowded by its footprint, a rough rule on which the growth can depend strongly. Whether rev-vdW-DF2 has a window rests on which adsorbates are assumed to crowd each other.", "rev-vdW-DF2": {"outcomes": {"50 to 100 °C": "no growth of Ir, with solid C favoured", "125 to 300 °C": "no growth of Ir, with solid IrO2 favoured", "325 °C": "no growth of Ir", "350 °C": "self-limited growth", "375 to 650 °C": "etching"}, "°C": [100, 150, 200, 250, 300, 350, 400], "Ir in a cycle": [-0.0058, 0, 0, 0, -0.012, 0.36, -5.3], "Ir from the precursor alone, with no sink for its carbon": [0, 0, 0, 0, 0, 0, 0], "Ir from the precursor alone, if its residues can form solids, and its carbon graphite, with no barrier": [0, 0, 0, 0, 0, 0, 1.5], "still_changing_in_the_last_cycle": "125 °C", "C left in broken ligands by its first dose": [21, 22, 22, 21, 21, 20, 20], "at_325_°C_where_the_cycles_give_no_growth": {"left_on_each_nm2": {"CCHCHC(C)C*": 2.4, "IrO2*": 2.3, "IrO3*": 1.5, "O*": 1.1}, "most_limiting_step": "CCHCHC(C)C* → CCHCHCC* + C*, in the dose and purge of O2. Its barrier on the bare face is 1.57 eV. Made ten times faster both ways, it raises the growth a few cycles later from -0.021 to 0.67, the most of 47 tried that pile up no residue. Over the last 20 of 200 more cycles the mean growth is 0.067 with that haste, and -0.02 without."}}, "r²SCAN+rVV10": {"outcomes": {"50 to 125 °C": "no growth of Ir, with solid C favoured", "150 to 325 °C": "no growth of Ir, with solid IrO2 favoured", "350 to 550 °C": "self-limited growth", "575 to 650 °C": "etching"}, "°C": [100, 150, 200, 250, 300, 350, 400], "Ir in a cycle": [0, 0.0094, 0, 0, 0, 0.34, 1.4], "Ir from the precursor alone, with no sink for its carbon": [0, 0, 0, 0, 0, 0, 0], "Ir from the precursor alone, if its residues can form solids, and its carbon graphite, with no barrier": [0, 0, 0, 0, 0, 0, 1.2], "still_changing_in_the_last_cycle": "125 to 175 °C", "where_the_layer_swings_from_cycle_to_cycle_so_that_the_last_ones'_mean_is_given": "350 to 375 °C", "C left in broken ligands by its first dose": [20, 22, 22, 21, 21, 21, 20], "at_325_°C_where_the_cycles_give_no_growth": {"left_on_each_nm2": {"IrO3*": 2.7, "O*": 2.5, "CCHCHC(C)C*": 1.6, "CHCHC*": 1.5}, "most_limiting_step": "CCHCHC(C)O* → CCHCHCO* + C*, in the dose and purge of O2. Its barrier on the bare face is 1.76 eV. Made ten times faster both ways, it raises the growth a few cycles later from 0.0011 to 0.0033, the most of 49 tried that pile up no residue. Over the last 20 of 200 more cycles the mean growth is 0.0019 with that haste, and 0.00077 without."}}, "optB88-vdW": {"outcomes": {"50 to 75 °C": "no growth of Ir, with solid C favoured", "100 to 325 °C": "no growth of Ir, with solid IrO2 favoured", "350 °C": "self-limited growth", "375 to 650 °C": "etching"}, "°C": [100, 150, 200, 250, 300, 350, 400], "Ir in a cycle": [-0.015, 0, 0, 0, 0.0072, 0.16, -0.91], "Ir from the precursor alone, with no sink for its carbon": [0, 0, 0, 0, 0, 0, 0], "Ir from the precursor alone, if its residues can form solids, and its carbon graphite, with no barrier": [0, 0, 0, 0, 0, 0, 0.31], "still_changing_in_the_last_cycle": "175 °C", "where_the_layer_swings_from_cycle_to_cycle_so_that_the_last_ones'_mean_is_given": "400 °C", "C left in broken ligands by its first dose": [22, 23, 23, 22, 22, 22, 21], "at_325_°C_where_the_cycles_give_no_growth": {"left_on_each_nm2": {"IrO3*": 2.0, "IrO2*": 1.8, "CCHCHC(C)CC*": 1.7, "CHCHC*": 1.1}, "most_limiting_step": "CCHCHC(C)CC* → CCHCHC(C)C* + C*, in the dose and purge of O2. Its barrier on the bare face is 1.90 eV. Made ten times faster both ways, it raises the growth a few cycles later from 0.069 to 0.29, the most of 46 tried that pile up no residue. Over the last 20 of 200 more cycles the mean growth is 0.29 with that haste, and 0.11 without."}}, "RPBE": {"outcomes": {"50 °C": "no growth of Ir", "75 °C": "no growth of Ir, with solid C favoured", "100 to 275 °C": "etching, with solid C favoured", "300 to 650 °C": "etching"}, "°C": [100, 150, 200, 250, 300, 350, 400], "Ir in a cycle": [-0.42, -1.9, -7.9, -440, -4600, -12000, -23000], "Ir from the precursor alone, with no sink for its carbon": [0, 0.02, 0, 0.0096, 0.0084, 0.0082, 0.0083], "Ir from the precursor alone, if its residues can form solids, and its carbon graphite, with no barrier": [0, 0.02, 0, 0.007, 0.0082, 0.059, 0.41], "C left in broken ligands by its first dose": [12, 12, 11, 11, 9.4, 7.7, 6.4], "at_75_°C_where_the_cycles_give_no_growth": {"left_on_each_nm2": {"O2*": 9.0, "H*": 4.5, "CCH2CH2CHCCH2CHC*": 1.2, "Ir(cyclo[C(CHCH3)CHCHCHCH])*": 0.96}}}, "rev-vdW-DF2, if every adsorbate crowds every other": {"50 to 75 °C": "no growth of Ir, with solid IrO2 favoured", "100 to 125 °C": "no growth of Ir, with solid C favoured", "150 to 200 °C": "no growth of Ir, with solid IrO2 favoured", "225 °C": "no growth of Ir, with solid C favoured", "250 °C": "no growth of Ir, with solid IrO2 favoured", "275 to 300 °C": "no growth of Ir, with solid C favoured", "325 °C": "no growth of Ir, with solid IrO2 favoured", "350 to 450 °C": "etching, with solid C favoured", "475 to 650 °C": "etching"}}, "one_simulated_cycle": {"about": "Cycle 100 of rev-vdW-DF2's simulation at 350 °C, on each nm². Only the largest amounts are given.", "doses": [{"dose": "Ir(EtCp)(cod)", "gases_given_off_less_taken_up": {"H2O(g)": 4.6, "H2(g)": 1.3, "Ir(EtCp)(cod)(g)": -0.78, "CO(g)": 0.26, "CO2(g)": 0.047}, "left_after_its_purge": {"O*": 2.7, "CCHCHC(C)CC*": 1.6, "CCHCHC(C)C*": 0.74, "CHCHC*": 0.73, "IrO*": 0.47, "CCHCHC(C)O*": 0.21}}, {"dose": "O2", "gases_given_off_less_taken_up": {"O2(g)": -16, "CO2(g)": 11, "H2O(g)": 2.3, "IrO3(g)": 0.41}, "left_after_its_purge": {"IrO2*": 3.0, "IrO*": 1.3, "CCHCHC(C)CC*": 1.2, "O*": 0.59, "IrO3*": 0.15}}]}, "simulated_window_up_to_400_°C": {"rev-vdW-DF2": "350 °C", "r²SCAN+rVV10": "350 to 400 °C", "optB88-vdW": "350 °C", "RPBE": "none", "agreement": "The functionals disagree on whether there is one.", "rev-vdW-DF2, if every adsorbate crowds every other": "none", "what the precursor's own deposition leaves of each window if its carbon can also become graphite with no barrier": {"rev-vdW-DF2": "350 °C", "r²SCAN+rVV10": "350 to 375 °C", "optB88-vdW": "350 °C"}, "caveat": "Within rev-vdW-DF2's window, a long dose of the precursor by itself favours solid C. It might go on decomposing on that solid, which the model can't show, so a real window may end far lower.", "solids_within_a_cycle": "At 350 °C rev-vdW-DF2 favours solid C after Ir(EtCp)(cod), by 0.77 eV an atom; and IrO2 after O2, by 0.38 eV an atom. The model keeps such atoms on top, for another dose to remove, so a real film may be less pure, or that solid."}}